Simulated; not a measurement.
{"formula": "Rb2GaB5O10·4H2O", "space_group": "C222_1", "property": "band gap under pressure", "method": {"name": "r²SCAN, from cells of slightly less and more volume with the shape and atoms relaxed, at 0 K", "program": "dft", "known_error": "In our tests of r²SCAN on nine mostly stiff crystals without moments, the gap's dE/d ln V was on average 1.0 eV from the measured one and its dE/dP 7 meV per GPa, though a soft crystal's error per GPa can be many times that."}, "notes": ["The remaining notes are on the crystal's structure and ground state.", "The gap in r²SCAN is typically 20 to 30% too narrow, by our tests."], "caution": "Some of these results are doubtful; see the notes after them.", "structure": {"cell": {"a": 9.388, "b": 10.6, "c": 13.898}, "sites": [["Rb", "8c", 0.1487, 0.2364, 0.3444], ["Ga", "4a", 0.6292, 0, 0], ["H", "8c", 0.0653, 0.5009, 0.2162], ["H", "8c", 0.1185, 0.0177, 0.2062], ["H", "8c", 0.1607, 0.066, 0.1067], ["H", "8c", 0.1743, 0.4309, 0.4956], ["B", "4b", 0, 0.7973, 0.25], ["B", "8c", 0.0234, 0.2819, 0.5818], ["B", "8c", 0.1743, 0.1097, 0.6318], ["O", "4a", 0.2571, 0, 0], ["O", "4b", 0, 0.4458, 0.25], ["O", "8c", 0.0077, 0.3641, 0.9901], ["O", "8c", 0.0425, 0.2821, 0.8313], ["O", "8c", 0.1214, 0.121, 0.7232], ["O", "8c", 0.1149, 0.0934, 0.1658], ["O", "8c", 0.1302, 0.1942, 0.5611], ["O", "8c", 0.2311, 0.4827, 0.1112]], "relaxed_in": "r²SCAN", "starting_structure": "a calculated one from the Materials Project"}, "values": {"gap_slope_with_pressure_meV_per_GPa": 106, "gap_slope_with_log_volume_eV": -3.45, "least_direct_gap_slope_with_log_volume_eV": -3.45, "hydrostatic_bulk_modulus_GPa": 32.6}, "ground_state": {"method": "r²SCAN", "program": "dft", "energy_above_hull_meV_per_atom": 13, "band_gap_eV": 5.72, "magnetic_order": "none"}, "notes_on_the_results": {"notes": ["With 2% less and more volume (steps of 0.02 in ln V), and the shape and atoms relaxed, the pressure changes by +0.69 and −0.61 GPa, which is a bulk modulus of 32.6 GPa. Each 1% of volume changes a by 0.37%, b by 0.32% and c by 0.31%.", "The r²SCAN gap changes by +69 meV when squeezed and by −69 meV when stretched, so dE/d ln V is −3.45 eV and dE/dP is 105.9 meV per GPa.", "The gap stays direct, so the least direct gap has nearly the same slope.", "Its elastic constants didn't settle whether the structure is mechanically stable, and these results are for it with its symmetry kept."]}, "run_times": {"this_property": ["r²SCAN relaxation in a fixed cell, 6 runs (60 atoms, 72 k-points): from 57 s (3 steps) to 97 s (6 steps) on 16 vCPUs (AMD EPYC), summing to 7.9 min.", "r²SCAN single point with band energies, 3 runs (60 atoms, 16 k-points, bands at 12 k-points): 17 to 19 s each on 16 vCPUs (AMD EPYC), summing to 53 s.", "Together these used 2.3 vCPU-hours."]}}